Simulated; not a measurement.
{"formula": "LiNpSn2Cl8", "space_group": "P-1", "property": "effective masses", "method": {"name": "r²SCAN+rVV10 without spin–orbit coupling or phonons, as the bare bands' conductivity masses, averaged over each edge's carriers at 300 K", "program": "The DFT code and BoltzTraP2 26.3.1"}, "notes": ["A carrier's mass is the harmonic mean over directions.", "The distance to the next band is the least at one k-point, among the states within 0.1 eV of the edge.", "A density-of-states mass is that of one band with both spins which would hold as many carriers.", "The moments are held in their order, which a real crystal may have lost at 300 K. Another order, even of nearly the same energy, can halve or double a heavy mass.", "Values are capped at 50 mₑ. A heavier mass is only rough, and the interpolation's noise can make it far too light.", "In reality an actinide's 5f bands are much changed by spin–orbit coupling and by correlation, which are left out, so the figures for any edge that is made of them are only a rough guide.", "Coordinates of k are in the reciprocal axes of the conventional cell.", "The remaining notes are on the crystal's structure and ground state.", "A partly filled 5f shell has several states in r²SCAN, and a calculation can end in one that is up to 0.1 eV per atom above the lowest, with another gap and another ranking of the magnetic orders.", "The ground state's moments on neptunium are the spins alone, without the orbital moments that spin–orbit coupling brings. The real moments on neptunium, and their order, may be quite different, or they may vanish.", "r²SCAN puts the filled 5f levels of neptunium too high and the empty ones too low, so the real gap may be much wider than r²SCAN's, as it was by 1.5 to 2 eV in our tests of three dioxides.", "r²SCAN+rVV10 can choose the wrong magnetic order, or give one to a crystal that really has none."], "caution": "Some of these results are doubtful; see the notes after them.", "values": {"electron_mass_mₑ": "over 50", "electron_masses_by_direction_mₑ": {"at 11° from [110]": 25, "at 12° from the normal to the ab plane": "over 50", "at 3° from [1−10]": "over 50"}, "electron_density_of_states_mass_mₑ": 13, "effective_density_of_conduction_states_at_300_K_per_cm3": 1.1e+21, "conduction_bottom_at": "zone-boundary point k = (0.5, −0.5, 0)", "distance_to_the_next_conduction_band_of_its_spin_eV": 0.1, "distance_to_the_conduction_bottom_of_the_other_spin_eV": 0.49, "hole_mass_mₑ": 16, "hole_masses_by_direction_mₑ": {"at 16° from [110]": 8.4, "at 15° from [1−10]": 17, "at 4° from the normal to the ab plane": "over 50"}, "hole_density_of_states_mass_mₑ": 6.9, "effective_density_of_valence_states_at_300_K_per_cm3": 4.5e+20, "valence_top_at": "zone-boundary point k = (0, 0, 0.5)", "distance_to_the_next_valence_band_of_its_spin_eV": 0.08, "distance_to_the_valence_top_of_the_other_spin_eV": 1.25}, "structure": {"cell": {"a": 6.212, "b": 6.186, "c": 8.671, "alpha": 89.9, "beta": 88.01, "gamma": 91.56}, "sites": [["Li", "1a", 0, 0, 0], ["Np", "1b", 0, 0, 0.5], ["Sn", "2i", 0.5136, 0.5268, 0.7657], ["Cl", "2i", 0.1733, 0.8386, 0.7639], ["Cl", "2i", 0.2827, 0.869, 0.2658], ["Cl", "2i", 0.2419, 0.3663, 0.5474], ["Cl", "2i", 0.2543, 0.3359, 0.9648]], "relaxed_in": "r²SCAN+rVV10", "starting_structure": "a calculated one from the Alexandria database"}, "ground_state": {"method": "r²SCAN+rVV10", "program": "dft", "energy_above_hull_meV_per_atom": 89, "magnetic_order": "ferromagnetic", "kind_of_order_is_decided_in_this_method": false}, "notes_on_the_results": {"notes": ["Electrons, whose edge lies at the zone-boundary point k = (0.5, −0.5, 0): 25.0 mₑ at 11° from [110], 77 at 12° from the normal to the ab plane and 420 at 3° from [1−10], with a harmonic mean of 54. Their density-of-states mass, that of one band with both spins which would hold as many carriers as all their valleys do, is 12.7 mₑ. At the edge's own wavevector, the next band of its spin lies 0.20 eV higher. Among the states within 0.1 eV of the edge, that vertical distance falls to about 0.10 eV. The other spin's edge lies about 0.49 eV higher.", "Holes, whose edge lies at the zone-boundary point k = (0, 0, 0.5): 8.41 mₑ at 16° from [110], 17.4 at 15° from [1−10] and 130 at 4° from the normal to the ab plane, with a harmonic mean of 16.3. Their density-of-states mass, that of one band with both spins which would hold as many carriers as all their valleys do, is 6.89 mₑ. At the edge's own wavevector, the next band of its spin lies 0.21 eV lower. Among the states within 0.1 eV of the edge, that vertical distance falls to about 0.08 eV. The other spin's edge lies about 1.25 eV lower.", "HSE06 puts the conduction bottom at zone-boundary point k = (0, 0.5, 0), so the electrons' masses may differ from these.", "The gap of these bands, 1.82 eV, is well under HSE06's, 3.27, so their edges may be other states than the real ones, or have other shapes.", "The remaining notes are on the crystal's structure and ground state.", "The crystal's relaxation moved far from the starting structure.", "The magnetic order is undecided, since the lowest states are too close to rank with confidence.", "The gap depends on the order: in r²SCAN+rVV10 and on the same k-points, another state, with opposed spins and no net moment, has a gap that is 0.05 eV wider."], "on_the_method": {"known_error": "We have no test on magnets or on bands as narrow as its electrons' and holes', whose masses depend strongly on the functional, and whose real carriers often hop as small polarons."}}, "run_times": {"this_property": ["r²SCAN+rVV10 single point with band energies, 5 runs (12 atoms, 108 k-points, spin-polarised): from 58 s (bands at 218 k-points) to 3.3 min (bands at 320 k-points) on 16 vCPUs, summing to 10 min.", "BoltzTraP2, band interpolation and Boltzmann transport (12 atoms, 9 bands, 263 irreducible k-points): 4 s on 4 vCPUs (Intel Xeon).", "Together these used 2.7 vCPU-hours."]}}